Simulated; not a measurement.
{"material": "amorphous Tm₂O₃ on SiGe", "family": "amorphous insulators on silicon, germanium and other cubic channels", "design": {"channel": "SiGe", "host": "Tm", "guest": null, "share": 0.4, "nitrogen": 0}, "what": "one periodic stack of amorphous Tm₂O₃ and SiGe(001), with two interfaces", "formula": "Tm46Ge44O85Si44", "method": "A stack is periodic, with two abrupt interfaces on SiGe(001), and has no native oxide, interlayer, hydrogen or fixed charge. The insulator has just enough extra anions to take the electrons of the faces' cut bonds. The channel is an unstrained, ordered cell of eight atoms, and not a random alloy. The insulator was melted and quenched between the faces by the learned potential PET-MAD, with every mass set to 25 u, under restraints that keep the channel whole, its back bonds free of anions, the anions apart and the film unpolarised. Then r²SCAN relaxed it for up to about eight steps at one k-point, with the channel's inner planes held, and lined up the two sides by the potentials at their atoms. The insulator's edges are medians over 6 cells of the glass alone, which PET-MAD quenched and r²SCAN relaxed. They are from PBE0 with 1/ε∞ of exact exchange, in one snapshot of PET-MAD's zero-point and 300 K vibrations. The channel's edges are HSE06's at r²SCAN's lattice, with the valence edge raised as spin–orbit coupling raises r²SCAN's. The code is our DFT code, but for the channel's lattice and spin–orbit shift and the glass's ε∞, which are VASP's.", "check_against_measurements": {"summary": "This method failed its check, against internal photoemission from one group on 12 channels and photoemission from seven groups on silicon. Between channels, a change in the insulator's conduction edge over the channel's valence edge was 0.68 eV off (root mean square), where 0.5 was allowed and predicting no change gives 0.70. A change of insulator was 0.69 eV off for electrons, against 0.64, and 0.87 for holes, against 0.92. Without silica, both were about twice as far off as predicting no change. Against internal photoemission, the conduction edges of insulators other than silica lay 0.5 eV too low on silicon, on average, and 0.5 eV too high on germanium. Barriers for holes were 0.7 eV too high on average, and Al₂O₃'s and HfO₂'s on silicon 0.9 to 2.3 eV too high. Nine of the alloy channels weren't compared, SiGe among them. The channel's gap, which the barrier for electrons subtracts, is unchecked, as are the density, the permittivity and the bonds.", "properties": {}}, "known_limit": "Where our DFT code holds a lanthanide's 4f shell in the core, it uses pslibrary's PAW files with an added f projector. That projector was set by agreement with VASP, so a repeat in VASP isn't wholly independent.", "caveats": ["The potential feels no long-range field, and it sets where the ions near the interface end up, and so the interface's dipole. Melting eight pairs again in r²SCAN moved their mean barriers by up to 0.7 eV, and the standard errors leave that out.", "A stack has a gap if r²SCAN gives it over 0.3 eV at its one k-point. The others are averaged in, and the mean is unsound if they are the majority.", "The learned potential treated Tm as Lu. DFT has Tm with its 4f shell in the core, so the edges leave out any 4f levels.", "By our own rule, a cell is partly crystallised if its cations' strongest Bragg peak is over half a perfect crystal's. Glassy ones have 0.15 to 0.4 of it, and some lie between.", "The hybrid's gaps of these glasses can miss those of real films by about 2 eV either way. Silica's is 9.9 eV against a measured 8.9 (Afanas'ev and Stesmans, 2000)."], "this_stack": {"electron_barrier_ev": 2.281, "hole_barrier_ev": 2.495, "r2scan_gap_at_one_k_point_ev": 1.091}, "mean_of_all_stacks": {"electron_barrier_ev": 2.409, "hole_barrier_ev": 2.367, "percent_with_a_gap": 100.0}, "partly_crystallised": false, "strongest_bragg_peak_of_the_cations": 0.301, "mean_atom_of_the_channel_faces": {"bonds_to_insulator_anions": 2.0, "bonds_to_insulator_cations": 0.0, "bonds_along_the_face": 0.0, "share_with_under_four_bonds": 0.0}, "largest_force_left_ev_angstrom": 0.094, "quench_ps": 14.4, "structure_from_learned_potential": {"lattice_angstrom": [[11.106, 0.0, 0.0], [0.0, 11.106, 0.0], [0.0, 0.0, 30.425]], "sites_fractional": [["Si", 0.9825, 0.9575, 0.4669], ["Ge", 0.2636, 0.2626, 0.4472], ["Si", 0.0012, 0.4799, 0.4588], ["Ge", 0.2662, 0.768, 0.4592], ["Si", 0.4872, 0.9768, 0.4598], ["Ge", 0.7694, 0.2869, 0.453], ["Si", 0.4772, 0.459, 0.4605], ["Ge", 0.7481, 0.7714, 0.4497], ["Si", 0.1226, 0.3802, 0.4065], ["Ge", 0.3856, 0.1156, 0.4111], ["Si", 0.1178, 0.873, 0.4142], ["Ge", 0.3817, 0.619, 0.4155], ["Si", 0.6183, 0.3813, 0.4088], ["Ge", 0.8901, 0.12, 0.4177], ["Si", 0.6162, 0.8868, 0.4063], ["Ge", 0.8847, 0.6235, 0.4149], ["Si", 0.0025, 0.2467, 0.366], ["Ge", 0.2442, 0.9995, 0.3668], ["Si", 0.0035, 0.7475, 0.3666], ["Ge", 0.2506, 0.5069, 0.3651], ["Si", 0.5043, 0.2461, 0.3651], ["Ge", 0.7529, 0.0096, 0.3661], ["Si", 0.5011, 0.7463, 0.366], ["Ge", 0.7496, 0.5074, 0.366], ["Si", 0.1223, 0.125, 0.3194], ["Ge", 0.3778, 0.375, 0.3194], ["Si", 0.1223, 0.625, 0.3194], ["Ge", 0.3778, 0.875, 0.3194], ["Si", 0.6223, 0.125, 0.3194], ["Ge", 0.8778, 0.375, 0.3194], ["Si", 0.6223, 0.625, 0.3194], ["Ge", 0.8778, 0.875, 0.3194], ["Si", 0.0027, 0.0, 0.2738], ["Ge", 0.2472, 0.25, 0.2738], ["Si", 0.0027, 0.5, 0.2738], ["Ge", 0.2472, 0.75, 0.2738], ["Si", 0.5027, 0.0, 0.2738], ["Ge", 0.7472, 0.25, 0.2738], ["Si", 0.5027, 0.5, 0.2738], ["Ge", 0.7472, 0.75, 0.2738], ["Si", 0.1223, 0.375, 0.2281], ["Ge", 0.3778, 0.125, 0.2281], ["Si", 0.1223, 0.875, 0.2281], ["Ge", 0.3778, 0.625, 0.2281], ["Si", 0.6223, 0.375, 0.2281], ["Ge", 0.8778, 0.125, 0.2281], ["Si", 0.6223, 0.875, 0.2281], ["Ge", 0.8778, 0.625, 0.2281], ["Si", 0.0027, 0.25, 0.1825], ["Ge", 0.2472, 0.0, 0.1825], ["Si", 0.0027, 0.75, 0.1825], ["Ge", 0.2472, 0.5, 0.1825], ["Si", 0.5027, 0.25, 0.1825], ["Ge", 0.7472, 0.0, 0.1825], ["Si", 0.5027, 0.75, 0.1825], ["Ge", 0.7472, 0.5, 0.1825], ["Si", 0.1223, 0.125, 0.1369], ["Ge", 0.3778, 0.375, 0.1369], ["Si", 0.1223, 0.625, 0.1369], ["Ge", 0.3778, 0.875, 0.1369], ["Si", 0.6223, 0.125, 0.1369], ["Ge", 0.8778, 0.375, 0.1369], ["Si", 0.6223, 0.625, 0.1369], ["Ge", 0.8778, 0.875, 0.1369], ["Si", 0.0036, 0.0053, 0.0935], ["Ge", 0.2459, 0.2529, 0.0866], ["Si", 0.0013, 0.5008, 0.0916], ["Ge", 0.2564, 0.7422, 0.094], ["Si", 0.5008, 0.0082, 0.0873], ["Ge", 0.749, 0.2429, 0.091], ["Si", 0.5039, 0.4988, 0.0894], ["Ge", 0.7406, 0.7517, 0.0907], ["Si", 0.1203, 0.3894, 0.0417], ["Ge", 0.3691, 0.1267, 0.0361], ["Si", 0.1269, 0.8723, 0.0558], ["Ge", 0.387, 0.6329, 0.0428], ["Si", 0.6149, 0.3583, 0.046], ["Ge", 0.8925, 0.1321, 0.0449], ["Si", 0.6284, 0.8839, 0.0425], ["Ge", 0.8677, 0.618, 0.0476], ["Si", 0.9916, 0.276, 0.996], ["Ge", 0.2482, 0.9599, 0.9984], ["Si", 0.9986, 0.7556, 0.0146], ["Ge", 0.2154, 0.5576, 0.9978], ["Si", 0.4988, 0.252, 0.9904], ["Ge", 0.8048, 0.9698, 0.0003], ["Si", 0.4891, 0.7816, 0.9974], ["Ge", 0.7626, 0.4629, 0.0023], ["O", 0.6, 0.6592, 0.5828], ["O", 0.2536, 0.5682, 0.9419], ["O", 0.0643, 0.3358, 0.5659], ["O", 0.9906, 0.387, 0.8605], ["Tm", 0.1314, 0.7451, 0.9131], ["O", 0.5885, 0.2298, 0.6861], ["O", 0.1631, 0.9294, 0.9505], ["O", 0.6689, 0.6655, 0.7786], ["O", 0.6411, 0.1532, 0.5763], ["O", 0.2484, 0.4123, 0.8557], ["O", 0.4177, 0.2126, 0.6009], ["Tm", 0.2777, 0.8663, 0.709], ["Tm", 0.7003, 0.3257, 0.7342], ["O", 0.9879, 0.636, 0.889], ["Tm", 0.7639, 0.7123, 0.5559], ["O", 0.841, 0.0127, 0.6476], ["Tm", 0.4841, 0.0239, 0.5843], ["Tm", 0.2488, 0.1522, 0.6358], ["O", 0.2396, 0.3509, 0.6354], ["Tm", 0.239, 0.1704, 0.7438], ["O", 0.2476, 0.7293, 0.5148], ["Tm", 0.3597, 0.3974, 0.7928], ["O", 0.8416, 0.414, 0.776], ["O", 0.8585, 0.23, 0.7035], ["Tm", 0.0136, 0.0368, 0.9225], ["O", 0.5572, 0.7448, 0.9531], ["O", 0.4854, 0.08, 0.8771], ["O", 0.0095, 0.4859, 0.6973], ["O", 0.5276, 0.4924, 0.5087], ["O", 0.5707, 0.4086, 0.6112], ["O", 0.1024, 0.9667, 0.7196], ["O", 0.3746, 0.8648, 0.9842], ["O", 0.8257, 0.7041, 0.6247], ["O", 0.6597, 0.7282, 0.4953], ["O", 0.0439, 0.9752, 0.5146], ["O", 0.8897, 0.7517, 0.7066], ["O", 0.219, 0.8921, 0.7947], ["Tm", 0.6245, 0.3215, 0.9132], ["Tm", 0.2221, 0.5203, 0.7129], ["Tm", 0.3743, 0.4755, 0.8995], ["O", 0.3051, 0.8167, 0.644], ["Tm", 0.5389, 0.3157, 0.5548], ["O", 0.9632, 0.1321, 0.8638], ["O", 0.6719, 0.9337, 0.7268], ["Tm", 0.0545, 0.0003, 0.8218], ["O", 0.4777, 0.5962, 0.8578], ["O", 0.7064, 0.202, 0.7866], ["O", 0.9007, 0.1416, 0.5494], ["O", 0.4584, 0.8402, 0.8416], ["Tm", 0.9817, 0.0863, 0.6877], ["Tm", 0.8306, 0.5929, 0.7432], ["O", 0.3986, 0.5445, 0.6766], ["O", 0.7041, 0.5016, 0.6999], ["O", 0.8921, 0.3752, 0.9762], ["O", 0.324, 0.203, 0.8076], ["Tm", 0.4292, 0.358, 0.6574], ["Tm", 0.7215, 0.8491, 0.6666], ["Tm", 0.3493, 0.0101, 0.8374], ["Tm", 0.8732, 0.7728, 0.8481], ["Tm", 0.8724, 0.3525, 0.55], ["Tm", 0.6494, 0.0275, 0.9068], ["Tm", 0.7309, 0.1792, 0.6393], ["O", 0.8043, 0.525, 0.5602], ["O", 0.9173, 0.8508, 0.9863], ["O", 0.5806, 0.9905, 0.6441], ["Tm", 0.1804, 0.5047, 0.5595], ["O", 0.4388, 0.839, 0.5704], ["O", 0.1563, 0.7062, 0.7109], ["O", 0.8948, 0.3823, 0.4742], ["O", 0.2621, 0.0355, 0.5781], ["Tm", 0.6335, 0.5105, 0.8269], ["O", 0.3469, 0.5948, 0.5754], ["O", 0.6973, 0.882, 0.86], ["O", 0.9126, 0.8994, 0.7958], ["O", 0.5445, 0.0331, 0.5043], ["O", 0.3985, 0.8642, 0.4722], ["Tm", 0.9378, 0.9689, 0.5888], ["Tm", 0.0078, 0.6908, 0.6496], ["Tm", 0.8415, 0.2568, 0.8336], ["O", 0.5059, 0.3604, 0.8592], ["O", 0.3356, 0.3297, 0.7247], ["Tm", 0.1383, 0.25, 0.8505], ["O", 0.7039, 0.4808, 0.9486], ["Tm", 0.3359, 0.7304, 0.8078], ["O", 0.4511, 0.3527, 0.9544], ["O", 0.091, 0.6742, 0.9837], ["O", 0.5507, 0.4219, 0.7709], ["O", 0.06, 0.1162, 0.6217], ["Tm", 0.5479, 0.1897, 0.8233], ["O", 0.0777, 0.5467, 0.6132], ["O", 0.836, 0.3397, 0.6199], ["O", 0.8158, 0.0217, 0.9452], ["O", 0.3468, 0.5756, 0.7658], ["O", 0.1493, 0.4323, 0.7741], ["O", 0.3771, 0.3563, 0.4747], ["Tm", 0.8643, 0.5, 0.904], ["O", 0.0143, 0.8778, 0.8797], ["Tm", 0.9983, 0.3381, 0.7439], ["O", 0.4916, 0.0385, 0.7814], ["Tm", 0.5813, 0.7398, 0.8854], ["O", 0.0692, 0.1834, 0.7865], ["Tm", 0.527, 0.608, 0.7279], ["O", 0.1882, 0.0714, 0.8699], ["O", 0.1087, 0.2333, 0.6959], ["Tm", 0.4729, 0.6848, 0.5291], ["Tm", 0.0896, 0.5388, 0.833], ["O", 0.8518, 0.888, 0.4744], ["O", 0.0553, 0.2006, 0.9581], ["O", 0.7471, 0.3984, 0.8656], ["O", 0.3346, 0.0631, 0.6938], ["Tm", 0.5319, 0.0549, 0.7089], ["Tm", 0.5994, 0.8704, 0.7862], ["O", 0.7075, 0.2704, 0.5075], ["Tm", 0.0231, 0.8042, 0.7511], ["O", 0.4405, 0.7958, 0.7466], ["Tm", 0.1032, 0.1498, 0.5461], ["O", 0.5938, 0.7077, 0.6726], ["O", 0.596, 0.1717, 0.9623], ["Tm", 0.2401, 0.8438, 0.5773], ["O", 0.2145, 0.6742, 0.8567], ["O", 0.1882, 0.2035, 0.4913], ["O", 0.7407, 0.6352, 0.8713], ["O", 0.0744, 0.5269, 0.5001], ["O", 0.7728, 0.9113, 0.5625], ["O", 0.6997, 0.1778, 0.8742], ["Tm", 0.736, 0.0674, 0.524], ["O", 0.9648, 0.6546, 0.7946], ["Tm", 0.7184, 0.5271, 0.6265], ["Tm", 0.4445, 0.6888, 0.6282], ["Tm", 0.0399, 0.3646, 0.6385], ["O", 0.0581, 0.8275, 0.604]]}, "structure_after_r2scan": {"lattice_angstrom": [[11.106, 0.0, 0.0], [0.0, 11.106, 0.0], [0.0, 0.0, 30.425]], "sites_fractional": [["Si", 0.9813, 0.9547, 0.4654], ["Ge", 0.259, 0.2609, 0.4449], ["Si", 0.9948, 0.4792, 0.4553], ["Ge", 0.2636, 0.7626, 0.4583], ["Si", 0.4839, 0.9718, 0.4586], ["Ge", 0.7658, 0.2836, 0.4517], ["Si", 0.4755, 0.4546, 0.4591], ["Ge", 0.7471, 0.7693, 0.4485], ["Si", 0.1206, 0.3788, 0.4051], ["Ge", 0.3835, 0.1145, 0.4108], ["Si", 0.1172, 0.8689, 0.4136], ["Ge", 0.3813, 0.6175, 0.4152], ["Si", 0.6166, 0.3767, 0.4078], ["Ge", 0.8884, 0.1196, 0.4181], ["Si", 0.6164, 0.8839, 0.4059], ["Ge", 0.8808, 0.6238, 0.4133], ["Si", 0.0003, 0.2455, 0.3652], ["Ge", 0.2434, 0.9973, 0.3662], ["Si", 0.002, 0.7465, 0.3655], ["Ge", 0.2503, 0.5053, 0.3642], ["Si", 0.5021, 0.2435, 0.3642], ["Ge", 0.7527, 0.008, 0.3658], ["Si", 0.4997, 0.7458, 0.3653], ["Ge", 0.7472, 0.5046, 0.3652], ["Si", 0.1223, 0.125, 0.3194], ["Ge", 0.3778, 0.375, 0.3194], ["Si", 0.1223, 0.625, 0.3194], ["Ge", 0.3778, 0.875, 0.3194], ["Si", 0.6223, 0.125, 0.3194], ["Ge", 0.8778, 0.375, 0.3194], ["Si", 0.6223, 0.625, 0.3194], ["Ge", 0.8778, 0.875, 0.3194], ["Si", 0.0027, 0.0, 0.2738], ["Ge", 0.2472, 0.25, 0.2738], ["Si", 0.0027, 0.5, 0.2738], ["Ge", 0.2472, 0.75, 0.2738], ["Si", 0.5027, 0.0, 0.2738], ["Ge", 0.7472, 0.25, 0.2738], ["Si", 0.5027, 0.5, 0.2738], ["Ge", 0.7472, 0.75, 0.2738], ["Si", 0.1223, 0.375, 0.2281], ["Ge", 0.3778, 0.125, 0.2281], ["Si", 0.1223, 0.875, 0.2281], ["Ge", 0.3778, 0.625, 0.2281], ["Si", 0.6223, 0.375, 0.2281], ["Ge", 0.8778, 0.125, 0.2281], ["Si", 0.6223, 0.875, 0.2281], ["Ge", 0.8778, 0.625, 0.2281], ["Si", 0.0027, 0.25, 0.1825], ["Ge", 0.2472, 0.0, 0.1825], ["Si", 0.0027, 0.75, 0.1825], ["Ge", 0.2472, 0.5, 0.1825], ["Si", 0.5027, 0.25, 0.1825], ["Ge", 0.7472, 0.0, 0.1825], ["Si", 0.5027, 0.75, 0.1825], ["Ge", 0.7472, 0.5, 0.1825], ["Si", 0.1223, 0.125, 0.1369], ["Ge", 0.3778, 0.375, 0.1369], ["Si", 0.1223, 0.625, 0.1369], ["Ge", 0.3778, 0.875, 0.1369], ["Si", 0.6223, 0.125, 0.1369], ["Ge", 0.8778, 0.375, 0.1369], ["Si", 0.6223, 0.625, 0.1369], ["Ge", 0.8778, 0.875, 0.1369], ["Si", 0.0032, 0.0059, 0.0941], ["Ge", 0.2451, 0.2539, 0.0874], ["Si", 0.9994, 0.501, 0.0919], ["Ge", 0.2577, 0.7417, 0.0942], ["Si", 0.5001, 0.0086, 0.0877], ["Ge", 0.7482, 0.2432, 0.0913], ["Si", 0.5027, 0.499, 0.0895], ["Ge", 0.7415, 0.7508, 0.0912], ["Si", 0.1191, 0.3888, 0.0424], ["Ge", 0.3641, 0.1255, 0.0368], ["Si", 0.1248, 0.8706, 0.0573], ["Ge", 0.3881, 0.6336, 0.0418], ["Si", 0.6118, 0.3564, 0.0462], ["Ge", 0.8927, 0.1326, 0.0451], ["Si", 0.6298, 0.8843, 0.0435], ["Ge", 0.8652, 0.6161, 0.0474], ["Si", 0.9921, 0.2762, 0.9963], ["Ge", 0.2458, 0.9563, 0.0004], ["Si", 0.9976, 0.7543, 0.0159], ["Ge", 0.2148, 0.5559, 0.9991], ["Si", 0.4951, 0.2478, 0.9917], ["Ge", 0.8054, 0.9698, 0.0014], ["Si", 0.4909, 0.7866, 0.998], ["Ge", 0.759, 0.4601, 0.0031], ["O", 0.6007, 0.6525, 0.5806], ["O", 0.2526, 0.5642, 0.9433], ["O", 0.0685, 0.3345, 0.5629], ["O", 0.9889, 0.3828, 0.8616], ["Tm", 0.1296, 0.7402, 0.9135], ["O", 0.5879, 0.2229, 0.6856], ["O", 0.162, 0.9254, 0.9525], ["O", 0.6655, 0.6604, 0.7789], ["O", 0.6413, 0.1466, 0.575], ["O", 0.2459, 0.4086, 0.8557], ["O", 0.4178, 0.2068, 0.6002], ["Tm", 0.2782, 0.8585, 0.7075], ["Tm", 0.6981, 0.3208, 0.7342], ["O", 0.987, 0.6318, 0.8895], ["Tm", 0.7658, 0.708, 0.5544], ["O", 0.8373, 0.0102, 0.6467], ["Tm", 0.4847, 0.0166, 0.5829], ["Tm", 0.2489, 0.1446, 0.6355], ["O", 0.2406, 0.3416, 0.6372], ["Tm", 0.2373, 0.1615, 0.7439], ["O", 0.2441, 0.7192, 0.5136], ["Tm", 0.3572, 0.3925, 0.7921], ["O", 0.8392, 0.4104, 0.7761], ["O", 0.8557, 0.2272, 0.7022], ["Tm", 0.0138, 0.0334, 0.9235], ["O", 0.5578, 0.7577, 0.9524], ["O", 0.4841, 0.0735, 0.8775], ["O", 0.0142, 0.4799, 0.6953], ["O", 0.5285, 0.4848, 0.5071], ["O", 0.5757, 0.3981, 0.6118], ["O", 0.1024, 0.9612, 0.7198], ["O", 0.3754, 0.8689, 0.9855], ["O", 0.8249, 0.7007, 0.6236], ["O", 0.6581, 0.7237, 0.4936], ["O", 0.0455, 0.9686, 0.5129], ["O", 0.8888, 0.7456, 0.7062], ["O", 0.2159, 0.8848, 0.796], ["Tm", 0.6217, 0.3143, 0.9146], ["Tm", 0.2205, 0.5144, 0.7114], ["Tm", 0.3712, 0.4722, 0.899], ["O", 0.3027, 0.8089, 0.642], ["Tm", 0.5395, 0.3092, 0.555], ["O", 0.9624, 0.1274, 0.8654], ["O", 0.6692, 0.9257, 0.7261], ["Tm", 0.0506, 0.996, 0.8221], ["O", 0.4746, 0.5912, 0.8565], ["O", 0.7058, 0.1984, 0.7876], ["O", 0.9019, 0.1373, 0.5469], ["O", 0.4572, 0.8354, 0.8416], ["Tm", 0.9795, 0.0807, 0.6875], ["Tm", 0.8262, 0.5901, 0.7439], ["O", 0.3979, 0.5376, 0.6755], ["O", 0.7044, 0.4964, 0.6998], ["O", 0.889, 0.3731, 0.9775], ["O", 0.3182, 0.1971, 0.809], ["Tm", 0.4297, 0.3503, 0.658], ["Tm", 0.7198, 0.8433, 0.6654], ["Tm", 0.3462, 0.0043, 0.8381], ["Tm", 0.8719, 0.7672, 0.8486], ["Tm", 0.8757, 0.3492, 0.5474], ["Tm", 0.6454, 0.0192, 0.9083], ["Tm", 0.7314, 0.1806, 0.6381], ["O", 0.8069, 0.5208, 0.5593], ["O", 0.916, 0.8497, 0.9876], ["O", 0.5756, 0.9795, 0.6433], ["Tm", 0.179, 0.5078, 0.5551], ["O", 0.4354, 0.8311, 0.5687], ["O", 0.1544, 0.7011, 0.7091], ["O", 0.8902, 0.3808, 0.471], ["O", 0.2614, 0.0313, 0.5764], ["Tm", 0.6331, 0.5017, 0.8274], ["O", 0.3509, 0.584, 0.5728], ["O", 0.6962, 0.8755, 0.86], ["O", 0.9108, 0.8927, 0.7961], ["O", 0.5415, 0.0285, 0.5031], ["O", 0.394, 0.8607, 0.4712], ["Tm", 0.9361, 0.9661, 0.5882], ["Tm", 0.0086, 0.6846, 0.6487], ["Tm", 0.841, 0.2507, 0.8347], ["O", 0.5041, 0.356, 0.8606], ["O", 0.337, 0.3193, 0.7249], ["Tm", 0.1388, 0.244, 0.8513], ["O", 0.6999, 0.4777, 0.9496], ["Tm", 0.3357, 0.7233, 0.8082], ["O", 0.4477, 0.3477, 0.9555], ["O", 0.0923, 0.6738, 0.9856], ["O", 0.5488, 0.416, 0.7709], ["O", 0.0581, 0.1146, 0.6204], ["Tm", 0.5463, 0.1841, 0.8238], ["O", 0.0829, 0.5433, 0.6113], ["O", 0.8391, 0.3357, 0.6175], ["O", 0.8142, 0.0199, 0.9464], ["O", 0.3455, 0.57, 0.7643], ["O", 0.149, 0.4279, 0.7736], ["O", 0.3677, 0.3598, 0.4722], ["Tm", 0.8633, 0.4947, 0.9051], ["O", 0.0121, 0.8733, 0.8807], ["Tm", 0.9967, 0.3346, 0.7433], ["O", 0.4886, 0.034, 0.7812], ["Tm", 0.5801, 0.7339, 0.8847], ["O", 0.0649, 0.1802, 0.7872], ["Tm", 0.5245, 0.6045, 0.7272], ["O", 0.1853, 0.0644, 0.8716], ["O", 0.1071, 0.2264, 0.6961], ["Tm", 0.4739, 0.6782, 0.5268], ["Tm", 0.0875, 0.5324, 0.8334], ["O", 0.85, 0.8865, 0.4731], ["O", 0.0545, 0.203, 0.9576], ["O", 0.7457, 0.3911, 0.8675], ["O", 0.3329, 0.0542, 0.6934], ["Tm", 0.5296, 0.0476, 0.7078], ["Tm", 0.5999, 0.8658, 0.7863], ["O", 0.7077, 0.2655, 0.5062], ["Tm", 0.0231, 0.7974, 0.751], ["O", 0.4399, 0.7902, 0.7462], ["Tm", 0.1046, 0.1453, 0.5447], ["O", 0.5932, 0.6986, 0.6706], ["O", 0.591, 0.1651, 0.964], ["Tm", 0.2375, 0.8402, 0.5753], ["O", 0.2151, 0.6656, 0.8581], ["O", 0.1855, 0.1968, 0.4885], ["O", 0.7398, 0.6281, 0.8717], ["O", 0.0648, 0.5276, 0.4971], ["O", 0.771, 0.9082, 0.5613], ["O", 0.6977, 0.1705, 0.8755], ["Tm", 0.7359, 0.0624, 0.522], ["O", 0.9634, 0.6498, 0.795], ["Tm", 0.7188, 0.5231, 0.626], ["Tm", 0.4435, 0.6814, 0.6259], ["Tm", 0.0426, 0.3591, 0.6367], ["O", 0.057, 0.8245, 0.6035]]}, "definitions": "The barrier for holes is the channel's valence edge less the insulator's, and that for electrons is the insulator's conduction edge less the channel's. By our own rule, the glass's valence edge passes over one filled level for every 20 anions, which in oxides usually puts it 0.2 to 0.7 eV under the highest, and with nitrogen can put it further. Its conduction edge passes over up to as many empty levels that are spread over fewer than ten atoms.", "run_times": ["r²SCAN and HSE06 on the channel's crystal in our DFT code (8 atoms): 40 s on 16 vCPUs (AMD EPYC).", "melt, quench and vibrations of the glass with PET-MAD, 6 runs (100 atoms): 1,040 to 2,305 s each on 4 vCPUs (AMD EPYC, Intel Xeon).", "r²SCAN relaxation of the glass in our DFT code, 6 runs (100 atoms): 101 to 878 s each on 16 vCPUs (AMD EPYC, Intel Xeon).", "levels of the glass in our DFT code, once with HSE06 and twice with dielectric-dependent PBE0, 6 runs (100 atoms): 205 to 472 s each on 16 vCPUs (AMD EPYC, Intel Xeon).", "melt and quench of the insulator on the channel with PET-MAD, 10 runs (219 atoms): 577 to 1,211 s each on 16 vCPUs (AMD EPYC, Intel Xeon).", "r²SCAN relaxation of the stack in our DFT code, 10 runs (219 atoms): 234 to 566 s each on 16 vCPUs (Intel Xeon)."]}